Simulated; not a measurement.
{"formula": "ScNi2Al", "space_group": "Fm-3m", "property": "phonon-limited electrical resistivity", "method": {"name": "Harmonic phonons and their coupling to the electrons by linear response in r²SCAN, without spin–orbit coupling, and then the Boltzmann equation, whose result our own script scales to the converged plasma energy", "program": "dft", "known_error": "In our tests it gave 0.35 to 1.6 times the measured resistivities of 37 compounds, and typically 0.85 times."}, "notes": ["The mesh of phonons stands for a supercell 13 Å wide. The electrons' smearing of 0.4 eV, with which the phonons were calculated, can hide a weak charge-density wave. For the sums over the Fermi surface, the phonons and their coupling were interpolated onto a much denser mesh.", "The wire is a square one along an edge of the cubic cell, whose walls scatter every electron diffusely. Wires in other directions may differ: in our two tests on cubic metals, they gave up to 7% more in NiAl, and about twice as much in ReO₃.", "In our tests on 20 superconductors, λ in r²SCAN was typically 1.5 times the value inferred from experiment."], "caution": "Some of these results are doubtful; see the notes after them.", "values": {"resistivity_300K_microohm_cm": 13, "resistivity_rise_300K_percent_per_K": 0.36, "resistivity_77K_microohm_cm": 2.3, "resistivity_of_8nm_wire_along_best_of_three_axes_300K_microohm_cm": 18, "current_weighted_mean_free_path_300K_nm": 7.3, "drude_lifetime_300K_fs": 12, "electronic_thermal_conductivity_by_wiedemann_franz_300K_W_per_m_K": 55, "plasma_energy_eV": 5.4, "root_mean_square_fermi_speed_1e6_m_per_s": 0.53, "states_of_both_spins_at_fermi_level_per_eV_per_atom": 0.54, "electron_phonon_coupling_lambda": 0.3, "transport_electron_phonon_coupling": 0.36, "phonon_energy_below_which_half_of_the_transport_coupling_lies_meV": 15, "phonon_energy_below_which_half_of_the_resistivity_at_77K_lies_meV": 12}, "structure": {"cell": {"a": 6.007}, "sites": [["Sc", "4a", 0, 0, 0], ["Ni", "8c", 0.25, 0.25, 0.25], ["Al", "4b", 0.5, 0.5, 0.5]], "relaxed_in": "r²SCAN", "starting_structure": "a calculated one from the Materials Project"}, "ground_state": {"method": "r²SCAN", "program": "dft", "energy_above_hull_meV_per_atom": 0, "magnetic_order": "none"}, "notes_on_the_results": {"notes": ["In μΩ cm, the resistivity is 1207 times the transport coupling, λ_tr, over the square of the plasma energy in eV, times 0.96 for how fully 300 K excites the phonons, and times 0.95 for the rest: the current favours the states that scatter least, and the bands change within kT of the Fermi level. The rise with temperature and the value at 77 K are by Ziman's formula, which at 77 K lay 10 to 80% above the full Boltzmann equation in our tests.", "The mean free path isn't scaled to the converged plasma energy, and its convergence with the mesh for the Fermi surface wasn't checked. With an eighth of the points on the mesh for the Fermi surface, the resistivity comes out 1% lower, and the wire's differs by 8%. The full mesh's density of states is within 3% of the converged one. The phonons' own mesh wasn't refined. The phonons were calculated directly at none of the wavevectors that would double the primitive cell, so an instability there could be missed."]}, "run_times": {"this_property": ["r²SCAN single point (4 atoms, 6×6×6 k-mesh): 5 s on 4 vCPUs (AMD EPYC).", "r²SCAN relaxation, 2 runs (4 atoms, 4 steps): 6 s (9×9×9 k-mesh) and 14 s (16×16×16 k-mesh) on 4 vCPUs (AMD EPYC).", "r²SCAN DFPT electron–phonon coupling with its ground state, Boltzmann resistivity and Eliashberg equations (4 atoms, 9×9×9 k-mesh, 3×3×3 q-mesh, 24×24×24 fine k- and q-mesh): 13 min on 16 vCPUs (AMD EPYC).", "Together these used 3.4 vCPU-hours."]}}